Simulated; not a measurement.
{"formula": "LaIn3Te4", "space_group": "R-3m", "property": "Bader charges", "method": {"name": "r²SCAN+rVV10, with Bader's analysis of the density", "program": "our DFT code", "known_error": "In our tests on over 100 crystals, our DFT code's and VASP's mean charges of an element differed by 0.01 e in the median, and by about 0.3 e at most, in perchlorates, where our DFT code's match a calculation with all the electrons."}, "notes": ["Sites are numbered by element in the order of the structure's list, and are given only where an element's atoms differ by 0.05 e or more.", "A Bader charge is not an oxidation state: in a salt it's usually smaller, and in an alloy it also counts how the atoms share the space.", "Our own script averages the atoms' charges, and gives any maximum of the density on a bond between two like atoms of a non-metal or metalloid to those atoms.", "Electrons between the atoms, as in an electride, count as an atom's unless the density has a maximum there.", "The values leave out spin–orbit coupling."], "structure": {"cell": {"a": 4.484, "c": 45.494}, "sites": [["La", "3a", 0, 0, 0], ["In", "3b", 0, 0, 0.5], ["In", "6c", 0, 0, 0.2444], ["Te", "6c", 0, 0, 0.1297], ["Te", "6c", 0, 0, 0.3753]], "relaxed_in": "r²SCAN+rVV10", "starting_structure": "a calculated one from the Alexandria database"}, "values": {"mean_charges_e": {"La": 1.67, "In": 0.65, "Te": -0.9}, "charges_of_unlike_sites_e": {"In1": 0.78, "In2": 0.58, "Te1": -0.71, "Te2": -1.09}, "mean_basin_volumes_Å3": {"La": 23.8, "In": 25.5, "Te": 40.9}}, "ground_state": {"method": "r²SCAN+rVV10", "program": "our DFT code", "energy_above_hull_meV_per_atom": 118, "magnetic_order": "none"}, "run_times": {"this_property": ["Our DFT code, r²SCAN+rVV10 single point with Bader charges (8 atoms, 432 k-points): 33 s on 4 vCPUs (AMD EPYC)."]}}